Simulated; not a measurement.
{"formula": "Na3AgO2", "space_group": "Ibam", "property": "point defect", "of": {"defect": "Ho on Na's site", "site": ["Na", "4a", 0, 0, 0.25]}, "method": {"name": "HSE06 supercell at one k-point, with the atoms held where r²SCAN left them after a search in PBEsol, and corrected for its size, with the 4f electrons of Ho held in the core, as many as Ho³⁺ has", "program": "VASP 6.6.1, with our DFT code for the band gap and the permittivities, and pydefect 0.10.1 for the correction", "known_error": "This sort of defect wasn't checked systematically, but donors' levels deeper than 0.1 eV were 0.3 eV from measured ones on average, and anion vacancies' 0.5 eV; any level at which the 4f shell of Ho gains or loses an electron is missing, and so is any charge that needs one."}, "notes": ["Charges from +2 to 0 were calculated, in a supercell of 60 atoms whose images lie 10.2 Å apart. There, at one mean-value k-point, away from Γ, VASP relaxed eleven defect structures with PBEsol, and then, with r²SCAN, the best at each charge that the defect held. A relaxation stops, often at its first step in the second functional, once it is predicted to gain under 4 meV more in the first or 8 meV in the second, and that gain is counted. One that runs out of steps may have up to 50 meV left. The size correction (after Kumagai and Oba) uses a static permittivity of 6.8 to 7.1 by axis. Of two sites it is on the one that is lowest at a charge of +2, by 0.14 eV in PBEsol. Its other charges were started only there, and on another site its levels may differ.", "Only the nearest neighbours are listed, so longer bonds may be left out.", "The remaining notes are on the crystal's structure and ground state.", "r²SCAN puts Cu's and Ag's filled d levels too high, so such a compound's gap is typically 0.8 to 1.5 eV too narrow, and can close."], "caution": "Some of these results are doubtful; see the notes after them.", "structure": {"cell": {"a": 5.432, "b": 10.843, "c": 5.882}, "sites": [["Na", "4a", 0, 0, 0.25], ["Na", "8g", 0, 0.2604, 0.25], ["Ag", "4d", 0.5, 0, 0], ["O", "8j", 0.2258, 0.1353, 0]], "relaxed_in": "r²SCAN", "starting_structure": "a measured one from the Crystallography Open Database"}, "values": {"host_band_gap_eV": 2.28, "stable_charges": [2, 1, 0], "further_charges_may_be_stable": true, "transition_levels": [{"charges": "+2/+1", "above_valence_band_eV": null, "below_conduction_band_eV": null}, {"charges": "+1/0", "above_valence_band_eV": null, "below_conduction_band_eV": null}]}, "ground_state": {"method": "r²SCAN", "program": "our DFT code", "energy_above_hull_meV_per_atom": 0, "magnetic_order": "none"}, "notes_on_the_results": {"notes": ["VASP then ran HSE06 on three of the defect's structures and on the perfect cell, with the atoms held. Those are the states that were stable in r²SCAN or might become so, and the hybrid hasn't tested any other charge. The valence-band top is the perfect cell's highest level, moved by r²SCAN's step from its k-point to the true top, and the gap of 2.3 eV is HSE06's by our DFT code.", "A carrier is widely spread in the hybrid. In so small a cell its exchange with itself and the size correction then make its level too deep, so that isn't settled.", "As the Fermi level rises through the gap, the defect's charge goes from +2 to +1, then 0. (+2/+1) isn't settled, and came out 1.60 eV above the valence-band top and 0.68 eV below the conduction-band bottom. (+1/0) isn't settled, and came out 2.05 eV above the valence-band top and 0.22 eV below the conduction-band bottom. No negative state was found to be stable in the gap.", "Counting from the valence-band top, the study from r²SCAN's energies, in the same gap, has (+2/+1) at 1.65 eV; (+1/0) at 2.09 eV.", "At a charge of +2, it has 4 O at 2.18 Å and 2 Na at 3.13 Å, where Na had 4 O at 2.41 Å and 4 Na at 2.82 to 2.94 Å (of which 2 Na are now 3.03 Å away). At a charge of +1, with one unpaired electron, it has 4 O at 2.17 to 2.20 Å and 1 Na at 3.09 Å, where Na had 4 O at 2.41 Å and 4 Na at 2.82 to 2.94 Å (of which 3 Na are now 3.03 to 3.14 Å away). At a charge of 0, it has 4 O at 2.17 to 2.20 Å and 2 Na at 3.10 to 3.13 Å, where Na had 4 O at 2.41 Å and 4 Na at 2.82 to 2.94 Å (of which 2 Na are now 3.04 Å away).", "At a charge of +1 and 0 a carrier has a wide orbital, which in so small a cell gains up to 0.15 eV too much by exchange with itself, so it may be bound that much less.", "The 4f electrons of Ho are held in the core, so any band edge, level or trapping that they would bring is left out. No run was made at a negative charge, since the search stops where PBEsol shows no level of the defect's own for more electrons, so such a state isn't ruled out.", "The remaining notes are on the crystal's structure and ground state.", "Learned potentials relaxed some other structures of this formula and put them higher, and DFT didn't calculate them, so one may still be lower."]}, "run_times": {"this_property": ["Our DFT code, r²SCAN single point (12 atoms, 72 k-points): 8 s on 4 vCPUs (AMD EPYC).", "Our DFT code, HSE06 single point with band energies (12 atoms, 75 k-points, bands at 1 k-point): 37 s on 16 vCPUs (AMD EPYC).", "Our DFT code, r²SCAN single point with band energies (12 atoms, 135 k-points, bands at 4 k-points): 12 s on 4 vCPUs (AMD EPYC).", "Our DFT code, r²SCAN DFPT Γ-point phonons, permittivity and Born charges with their ground state (12 atoms, 96 k-points, further k-points of its own for the field's response): 38 s on 16 vCPUs (AMD EPYC).", "pydefect, finite-size charge corrections, 10 runs: 2 s each on 4 vCPUs, summing to 20 s.", "Its runs, timed or not, include those on the perfect crystal, and the semilocal search for the defect's structures."]}}